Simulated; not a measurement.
{"formula": "NaLi3(NH2)4", "space_group": "I-4", "property": "Pockels effect", "method": {"name": "r²SCAN perturbation theory for χ⁽²⁾, the Raman tensors, the Born charges and the vibrations at Γ, in a clamped cell at 0 K and at low optical frequency", "program": "The DFT code, with our own scripts for combining those by Veithen, Gonze and Ghosez's formula", "known_error": "In our tests on ten bulk crystals with gaps over 1.5 eV in r²SCAN, a main entry was typically 16% from the measured one and 0.6 to 1.3 times it, but three or four times off against films of AlN and GaN, and other entries were rougher."}, "notes": ["r is in Voigt's notation, with x, y and z along a, b and c. Symmetry gives the entries that aren't listed, and all change sign in the inverted crystal.", "Each largest value is over all polarisations of the light and directions of the field. The field's sense, which isn't given, is the one that makes r positive, and its parts' signs follow that.", "A field E changes the refractive index n by −n³rE/2.", "The groups that contain hydrogen are held in one orientation here. In a real crystal such groups often turn or are disordered, which can average their share of the effect away.", "The remaining notes are on the crystal's structure and ground state.", "The gap in r²SCAN is typically 20 to 30% too narrow, by our tests."], "caution": "Some of these results are doubtful; see the notes after them.", "values": {"largest_r_pm_per_V": 0.78, "largest_n3r_pm_per_V": 3.07, "largest_n3r_over_the_permittivity_along_the_field_pm_per_V": 0.54, "of_the_largest_r": {"light_polarised": "at θ = 46° from z and φ = −10° from x", "field": "at θ = 79° from z and φ = 60° from x", "electrons_part_pm_per_V": -0.13, "ions_part_pm_per_V": 0.91, "clamped_permittivity_along_the_field": 5.64, "vibrations_that_give_most": [{"frequency_cm-1": 381, "part_pm_per_V": 0.67, "kinetic_energy": "52% on Li, 29% on N and 19% on H"}, {"frequency_cm-1": 85, "part_pm_per_V": 0.37, "kinetic_energy": "43% on H, 34% on N and 13% on Na"}, {"frequency_cm-1": 166, "part_pm_per_V": -0.36, "kinetic_energy": "54% on Na, 17% on N, 14% on Li and 14% on H"}]}, "r_pm_per_V": {"r41": 0.59, "r51": 0.49, "r13": 0.27, "r63": -0.1}, "electrons_parts_pm_per_V": {"r41": -0.11, "r51": -0.06, "r13": -0.06, "r63": -0.11}, "ions_parts_pm_per_V": {"r41": 0.71, "r51": 0.55, "r13": 0.34, "r63": 0.02}, "refractive_indices_for_light_polarised": {"across c": 1.569, "along c": 1.582}}, "structure": {"cell": {"a": 4.993, "c": 11.474}, "sites": [["Na", "2a", 0, 0, 0], ["Li", "2c", 0, 0.5, 0.25], ["Li", "4e", 0, 0, 0.2386], ["N", "8g", 0.2322, 0.2584, 0.3519], ["H", "8g", 0.0771, 0.6767, 0.6383], ["H", "8g", 0.0958, 0.2566, 0.4184]], "relaxed_in": "r²SCAN", "starting_structure": "a calculated one from the Materials Project"}, "ground_state": {"method": "r²SCAN", "program": "dft", "energy_above_hull_meV_per_atom": 0, "magnetic_order": "none"}, "notes_on_the_results": {"notes": ["The electrons' response keeps r²SCAN's own gap, which is about 3.2 eV on its k-mesh, though a mesh can miss the band edges. The cell is clamped, as above its acoustic resonances, so the part that a piezoelectric strain adds is left out.", "With the force constants stiffer by an assumed error of 0.06 eV/Å², the largest r would be about 0.60 pm/V. With them as much softer, it could change far more.", "The product n³r is largest for about the same light and field as r.", "The ratio of n³r to the clamped permittivity along the field is largest for about the same light and field as r."]}, "run_times": {"this_property": ["r²SCAN DFPT Raman tensors and χ⁽²⁾ with their ground state (16 atoms, 4×4×4 k-mesh, further k-points of its own for the field's response): 19 s on 16 vCPUs (Intel Xeon).", "r²SCAN DFPT Γ-point phonons, permittivity and Born charges with their ground state (16 atoms, 75 k-points, further k-points of its own for the field's response): 18 s on 16 vCPUs (AMD EPYC).", "Together these used 9.9 vCPU-minutes."]}}